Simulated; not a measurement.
{"formula": "SrAl2Ge2", "space_group": "P-3m1", "property": "surface energy and work function", "of": {"face": "(1 0 -1 0)", "termination": "half a plane of Sr, with AlGe at 1.22 Å beneath it as cut"}, "method": {"name": "r²SCAN on a slab", "program": "dft", "known_error": "In our r²SCAN tests, work functions were 0.2 eV too low on average and up to 0.7 (37 faces of 16 crystals), and five elements' mean surface energies within 21% of measurement; compounds' are untested."}, "notes": ["The surface stress is rough: in our test on one face of a metal, it went from 0.8 to 1.9 N/m with the mesh and the thickness.", "The cut leaves half of one plane on each side, and a face that ends in a whole plane can have very different values.", "The slab is bare and stoichiometric. A learned potential (PET-OMat) chose its cut and starting positions, from which r²SCAN relaxed it. A reconstruction may have been missed, and no other thickness was tried."], "caution": "Some of these results are doubtful; see the notes after them.", "structure": {"cell": {"a": 4.226, "c": 7.472}, "sites": [["Sr", "1a", 0, 0, 0], ["Al", "2d", "1/3", "2/3", 0.3762], ["Ge", "2d", "1/3", "2/3", 0.7265]], "relaxed_in": "r²SCAN", "starting_structure": "a calculated one from the Materials Project", "slab": {"atoms": 40, "thickness_A": 14.6, "surface_cell": {"a": 7.47, "b": 8.45, "gamma": 90.0}}}, "values": {"surface_energy_J_per_m2": 0.88, "work_function_eV": 2.43, "tensile_surface_stress_averaged_over_directions_N_per_m": 0.2, "outer_atoms_move_out_from_slab_middle_A": {"Sr": -0.11}}, "ground_state": {"method": "r²SCAN", "program": "dft", "energy_above_hull_meV_per_atom": 0, "magnetic_order": "none"}, "notes_on_the_results": {"notes": ["Those differ slightly, which adds to the error of any difference between the runs, and can by itself fail a check.", "The slab has a gap of 0.12 eV, at whose middle the Fermi level is taken.", "The cut breaks 9.5 Sr–Ge (3.18 Å) and 6.3 Al–Ge (2.56 Å) bonds per nm², besides 3.2 Al–Al (3.06 Å) contacts, for the two new faces together.", "Another cut of this face gives 1.06 J/m², as the mean of its two sides.", "The remaining notes are on the crystal's structure and ground state.", "Learned potentials relaxed some other structures of this formula and put them higher, and DFT didn't calculate them, so one may still be lower.", "The ground state's bands, in r²SCAN, touch or overlap only slightly, and that functional can close a real gap."]}, "run_times": {"this_property": ["The learned potential PET-OMat, first guess at the structure, which DFT may not use (5 atoms): 14 s on 4 vCPUs (AMD EPYC).", "The learned potential PET-OMat, screening and relaxations of candidate slabs, 3 runs (at most 112 atoms): from 23 s (1 face) to 3.6 min (12 faces) on 16 vCPUs (AMD EPYC), summing to 4.6 min.", "r²SCAN relaxation in a fixed cell, 5 runs (cell with vacuum): from 7 s (10 atoms, 81 k-points, 4 steps) to 39 s (40 atoms, 25 k-points, 5 steps) on 16 vCPUs (AMD EPYC), summing to 2.2 min.", "r²SCAN single point, 5 runs: from 15 s (10 atoms, 936 k-points) to 52 s (40 atoms, 56 k-points, cell with vacuum) on 16 vCPUs (AMD EPYC), summing to 2.9 min.", "r²SCAN single point, 4 runs: from 14 s (10 atoms, 169 k-points, cell with vacuum) to 62 s (5 atoms, 1,872 k-points) on 4 vCPUs (AMD EPYC), summing to 2.5 min.", "r²SCAN single point with band energies (10 atoms, 169 k-points, bands at 16 k-points, cell with vacuum): 18 s on 4 vCPUs (AMD EPYC).", "r²SCAN single point with band energies (40 atoms, 56 k-points, bands at 16 k-points, cell with vacuum): 71 s on 16 vCPUs (AMD EPYC).", "r²SCAN single point (20 atoms, 104 k-points, cell with vacuum): 38 s on 16 vCPUs (AMD EPYC).", "Together these used 3.3 vCPU-hours.", "These runs were for 5 cuts of its faces together."]}}